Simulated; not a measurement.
{"formula": "MgHf2Rh4Zn", "space_group": "R-3m", "property": "surface energy and work function", "of": {"face": "(1 0 -1 1)", "terminations": ["Mg, with Rh at 0.47 Å beneath it as cut", "Rh, with Hf at 0.47 Å, Rh at 0.95 Å and Zn at 1.42 Å beneath it as cut"]}, "method": {"name": "r²SCAN on a slab", "program": "dft", "known_error": "In our r²SCAN tests, work functions were 0.2 eV too low on average and up to 0.7 (37 faces of 16 crystals), and five elements' mean surface energies within 21% of measurement; compounds' are untested."}, "notes": ["The surface stress is rough: in our test on one face of a metal, it went from 0.8 to 1.9 N/m with the mesh and the thickness.", "The cut breaks 18.4 Hf–Rh (2.71 to 2.73 Å), 15.3 Rh–Rh (3.13 to 3.15 Å), 12.2 Mg–Rh (2.72 Å), 9.2 Mg–Hf (3.16 Å), 6.1 Hf–Zn (3.12 Å) and 6.1 Rh–Zn (2.72 Å) bonds per nm², for the two new faces together.", "The slab's two sides differ, so its energy and stress are their means, and any pair of numbers is in the order of the terminations.", "The slab is bare and stoichiometric. A learned potential (PET-OMat) chose its cut and starting positions, from which r²SCAN relaxed it, with its middle held. A reconstruction may have been missed, and no other thickness was tried.", "The values leave out spin–orbit coupling."], "structure": {"cell": {"a": 4.437, "c": 21.763}, "sites": [["Mg", "3a", 0, 0, 0], ["Hf", "6c", 0, 0, 0.2483], ["Rh", "6c", 0, 0, 0.1252], ["Rh", "6c", 0, 0, 0.3753], ["Zn", "3b", 0, 0, 0.5]], "relaxed_in": "r²SCAN", "starting_structure": "a calculated one from the Alexandria database", "slab": {"atoms": 24, "thickness_A": 11.4, "surface_cell": {"a": 4.44, "b": 7.69, "gamma": 106.8}}}, "values": {"mean_surface_energy_J_per_m2": 2.33, "work_function_eV": [3.57, 3.81], "mean_tensile_surface_stress_averaged_over_directions_N_per_m": 3.0, "outer_atoms_move_out_from_slab_middle_A": [{"Mg": 0.09}, {"Rh": -0.19}]}, "ground_state": {"method": "r²SCAN", "program": "dft", "energy_above_hull_meV_per_atom": 3, "magnetic_order": "none"}, "notes_on_the_results": {"notes": ["Another cut of this face gives 2.34 J/m²."]}, "run_times": {"this_property": ["The learned potential PET-OMat, first guess at the structure, which DFT may not use (8 atoms): 11 s on 4 vCPUs (AMD EPYC).", "The learned potential PET-OMat, screening and relaxations of candidate slabs, 3 runs (at most 112 atoms): from 21 s (1 face) to 2.6 min (15 faces) on 16 vCPUs (AMD EPYC), summing to 3.7 min.", "r²SCAN relaxation in a fixed cell, 5 runs (cell with vacuum): from 18 s (16 atoms, 81 k-points, 4 steps) to 2.2 min (48 atoms, 25 k-points, 4 steps) on 16 vCPUs, summing to 5.2 min.", "r²SCAN single point, 9 runs: from 24 s (16 atoms, 169 k-points, cell with vacuum) to 2.1 min (16 atoms, 936 k-points) on 16 vCPUs, summing to 9.4 min.", "r²SCAN single point (8 atoms, 1,521 k-points): 78 s on 4 vCPUs (Intel Xeon).", "Together these used 5.0 vCPU-hours.", "These runs were for 5 cuts of its faces together."]}}